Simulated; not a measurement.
{"formula": "NbNi8", "space_group": "I4/mmm", "property": "magnetic moments under pressure", "method": {"name": "r²SCAN, from cells of slightly less and more volume with the shape and atoms relaxed, at 0 K", "program": "dft", "known_error": "In our tests of r²SCAN on three strongly magnetic metals, the net moment's fall with pressure was within 12% of the measured one in two of them, but three times too small in YFe₂, and in 29 crystals whose d ln m/d ln V was 1 or more, another meta-GGA found no magnetic order in half, and typically differed by a factor of two in the rest."}, "caution": "The crystal's structure or ground state is in some doubt; see the notes after the results.", "values": {"log_moment_slope_with_log_volume": 2.37, "hydrostatic_bulk_modulus_GPa": 221}, "structure": {"cell": {"a": 7.533, "c": 3.542}, "sites": [["Nb", "2a", 0, 0, 0], ["Ni", "8h", 0.3301, 0.3301, 0], ["Ni", "8i", 0.337, 0, 0]], "relaxed_in": "r²SCAN", "starting_structure": "a calculated one from the Alexandria database"}, "ground_state": {"method": "r²SCAN", "program": "dft", "energy_above_hull_meV_per_atom": 29, "magnetic_order": "ferromagnetic"}, "notes_on_the_results": {"notes": ["With 2% less and more volume (steps of 0.02 in ln V), and the shape and atoms relaxed, in the same magnetic order, the pressure changes by +4.64 and −4.21 GPa, which is a bulk modulus of 221 GPa. Each 1% of volume changes a by 0.34% and c by 0.32%.", "The integral of the spin density's size, which is 0.40 μB per atom, changes by −4.76% when squeezed and by +4.73% when stretched, so d ln m/d ln V is 2.37. The net moment changes by −0.100 and +0.097 μB per formula unit.", "The remaining notes are on the crystal's structure and ground state.", "DFT often gives a metal weak moments that the real one lacks, so this one's may not be real."]}, "run_times": {"this_property": ["r²SCAN relaxation in a fixed cell, 7 runs (9 atoms, 1,029 k-points, spin-polarised): from 11 s (1 step) to 51 s (3 steps) on 16 vCPUs (AMD EPYC), summing to 2.7 min."]}}